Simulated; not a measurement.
{"formula": "Ag3BO3", "space_group": "R-3c", "property": "Seebeck coefficient against doping and temperature", "of": {"carriers": "electrons"}, "method": {"name": "Boltzmann equation at a constant relaxation time, on HSE06's bands with spin–orbit coupling, as our own script fitted them to its levels and r²SCAN's", "program": "The DFT code and BoltzTraP2 26.3.1", "known_error": "In our only tests with gaps over 1 eV in r²SCAN, on three oxides and TiCoSb, whose gaps reach 2.2 eV, it fell short of all 14 measured coefficients, typically by a third."}, "notes": ["BoltzTraP2 interpolated the bands from 78 k-points that symmetry leaves distinct, and misses further points near the edges by about 3 meV.", "Each mass is that of one parabolic band with as many electrons and the same conductivity or Seebeck coefficient.", "The values without an axis are for grains of all orientations side by side.", "While one sign of carrier conducts, the coefficient depends on how the relaxation time changes with energy, and not on its length. The second set of values has scattering in proportion to the density of states, which in doped crystals missed measurements by more, nearly always falling short, and sometimes had the wrong sign.", "The highest power factor is sought among the dopings of 10¹⁷ to 10²¹ per cm³ that give the coefficient the carriers' own sign, and leave the Fermi level within 0.5 eV of the gap.", "Doping only moves the Fermi level in the static crystal's bands, which is crude at 10²¹ per cm³. Phonon drag and polarons are left out, and whether the crystal can be so doped or so heated isn't calculated.", "The remaining notes are on the crystal's structure and ground state.", "r²SCAN puts Cu's and Ag's filled d levels too high, so such a compound's gap is typically 0.8 to 1.5 eV too narrow, and can close."], "caution": "Some of these results are doubtful; see the notes after them.", "values": {"net_doping_per_cm3": [1e+18, 1e+19, 1e+20, 1e+21], "seebeck_coefficient_microvolt_per_K": {"300 K": [-425, -232, -79, null], "600 K": [-515, -318, -140, null], "900 K": [-568, -371, -184, null]}, "seebeck_coefficient_with_scattering_by_density_of_states_microvolt_per_K": {"300 K": [-376, -188, -52, null], "600 K": [-466, -271, -100, null], "900 K": [-517, -320, -138, null]}, "seebeck_coefficient_by_axis_microvolt_per_K": {"a": {"300 K": [-424, -232, -79, null], "600 K": [-514, -318, -140, null], "900 K": [-568, -371, -184, null]}, "c": {"300 K": [-425, -233, -79, null], "600 K": [-515, -319, -140, null], "900 K": [-569, -372, -185, null]}}, "conductivity_over_relaxation_time_1e18_per_ohm_m_s": {"300 K": [0.048, 0.47, 4.6, null], "600 K": [0.046, 0.46, 4.5, null], "900 K": [0.044, 0.44, 4.3, null]}, "conductivity_over_relaxation_time_by_axis_1e18_per_ohm_m_s": {"a": {"300 K": [0.051, 0.51, 4.9, null], "600 K": [0.049, 0.49, 4.8, null], "900 K": [0.048, 0.47, 4.6, null]}, "c": {"300 K": [0.04, 0.4, 3.9, null], "600 K": [0.039, 0.39, 3.8, null], "900 K": [0.038, 0.38, 3.7, null]}}, "fermi_level_above_the_conduction_band_bottom_eV": {"300 K": [-0.06, 0.0, 0.13, null], "600 K": [-0.18, -0.06, 0.11, null], "900 K": [-0.32, -0.14, 0.08, null]}, "conductivity_mass_in_electron_masses": {"300 K": [0.59, 0.59, 0.62, null], "600 K": [0.61, 0.61, 0.63, null], "900 K": [0.63, 0.64, 0.65, null]}, "seebeck_mass_in_electron_masses": {"300 K": [0.59, 0.59, 0.59, null], "600 K": [0.59, 0.59, 0.59, null], "900 K": [0.6, 0.6, 0.6, null]}, "highest_power_factor_over_relaxation_time_1e10_W_per_m_K2_s": {"300 K": 3.2, "600 K": 8.7, "900 K": 16}, "doping_at_that_power_factor_per_cm3": {"300 K": 4e+19, "600 K": 1e+20, "900 K": 2e+20}, "seebeck_coefficient_at_that_power_factor_microvolt_per_K": {"300 K": -133, "600 K": -137, "900 K": -136}, "gap_of_these_bands_eV": 2.2}, "structure": {"cell": {"a": 9.93, "c": 13.399}, "sites": [["Ag", "36f", 0.0025, 0.4945, 0.1232], ["B", "12c", 0, 0, 0.1252], ["O", "36f", 0.0093, 0.143, 0.1247]], "relaxed_in": "r²SCAN", "starting_structure": "a measured one from the Crystallography Open Database"}, "ground_state": {"method": "r²SCAN", "program": "dft", "energy_above_hull_meV_per_atom": 0, "magnetic_order": "none"}, "notes_on_the_results": {"notes": ["The bands are r²SCAN's, corrected by a fit to HSE06's own levels at 36 k-points. Near the edges the fit misses a point that is left out of it by about 3 meV, on average.", "The bands have a gap of 2.20 eV, against a gap of 1.19 eV in r²SCAN with spin–orbit coupling.", "Within 0.3 eV of their bottom, the conduction bands have minima at Γ (one valley).", "A null Seebeck coefficient at one doping is where the Fermi level would lie over 0.5 eV beyond the gap, which wasn't calculated."]}, "run_times": {"this_property": ["r²SCAN+SOC single point with band energies, 5 runs (28 atoms, 32 k-points): from 23 s (bands at 6 k-points) to 93 s (bands at 40 k-points) on 16 vCPUs, summing to 3.9 min.", "Gaussian-process model of a hybrid's correction to the bands, 3 runs: 1 to 2 s each on 4 vCPUs (AMD EPYC), summing to 5 s.", "HSE06+SOC single point with band energies, 5 runs (28 atoms, 3×3×3 k-mesh, bands at 6 k-points, light settings): 4.6 to 14 min each on 16 vCPUs, summing to 53 min.", "BoltzTraP2, band interpolation and Boltzmann transport (28 atoms, 13 bands, 78 irreducible k-points): 4 s on 4 vCPUs (AMD EPYC).", "BoltzTraP2, band interpolation and search for valleys (28 atoms, 13 bands, 78 irreducible k-points): 2 s on 4 vCPUs (AMD EPYC).", "Together these used 15 vCPU-hours."]}}